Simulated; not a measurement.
{"formula": "Zn2SnSiN4", "space_group": "I-4", "property": "infrared spectrum", "method": {"name": "r²SCAN, from the harmonic vibrations at Γ and the Born charges", "program": "dft", "known_error": "In our tests of r²SCAN on 200 measured infrared and Raman lines of 41 crystals, half of the frequencies were within 1.6% and nine in ten within 7%, soft ones worst, but no intensity was compared with a measurement."}, "notes": ["By symmetry, the optical modes are 3A, seen in Raman spectra alone; and 6B + 6E, seen in both Raman and infrared spectra.", "Only a few kinds of bond are examined in naming a mode's motion, so it may also stretch others.", "The lines are at their harmonic, transverse frequencies. Stability away from Γ wasn't calculated. Intensities are areas, averaged over directions and for a mole of the formula as it's written. A relative one has the largest as 100, and is null where symmetry forbids the line. Brackets give the direction of the field that is absorbed. Only the main shares of the kinetic energy are given.", "The values leave out spin–orbit coupling.", "The remaining notes are on the crystal's structure and ground state.", "The gap in r²SCAN is typically 20 to 30% too narrow, by our tests."], "caution": "Some of these results are doubtful; see the notes after them.", "values": {"infrared_active_lines": 12, "strongest_line_cm-1": 608, "its_intensity_km_per_mol": 2015, "total_intensity_km_per_mol": 7636, "highest_polar_longitudinal_frequency_cm-1": 882, "lines": [{"frequency_cm-1": 162, "symmetry": "E (⊥ c)", "relative_intensity": 0, "raman_active": true, "kinetic_energy": "Zn 78%, Sn 15%"}, {"frequency_cm-1": 166, "symmetry": "B (∥ c)", "relative_intensity": 0, "raman_active": true, "kinetic_energy": "Zn 66%, Sn 31%"}, {"frequency_cm-1": 186, "symmetry": "B (∥ c)", "relative_intensity": 0, "raman_active": true, "kinetic_energy": "Zn 80%"}, {"frequency_cm-1": 211, "symmetry": "E (⊥ c)", "relative_intensity": 0, "raman_active": true, "kinetic_energy": "Zn 59%, Sn 36%"}, {"frequency_cm-1": 331, "symmetry": "E (⊥ c)", "relative_intensity": 46, "raman_active": true, "kinetic_energy": "N 39%, Si 34%, Zn 19%", "motion": "shifts SiN₄ groups"}, {"frequency_cm-1": 388, "symmetry": "B (∥ c)", "relative_intensity": 31, "raman_active": true, "kinetic_energy": "N 43%, Si 26%, Sn 18%", "motion": "shifts SiN₄ groups"}, {"frequency_cm-1": 480, "symmetry": "E (⊥ c)", "relative_intensity": 9, "raman_active": true, "kinetic_energy": "N 86%", "motion": "turns SiN₄ groups"}, {"frequency_cm-1": 536, "symmetry": "B (∥ c)", "relative_intensity": 33, "raman_active": true, "kinetic_energy": "N 66%, Si 32%", "motion": "bends SiN₄ groups"}, {"frequency_cm-1": 549, "symmetry": "A", "relative_intensity": null, "raman_active": true, "kinetic_energy": "N 100%", "motion": "bends SiN₄ groups"}, {"frequency_cm-1": 600, "symmetry": "A", "relative_intensity": null, "raman_active": true, "kinetic_energy": "N 100%", "motion": "turns SiN₄ groups"}, {"frequency_cm-1": 608, "symmetry": "E (⊥ c)", "relative_intensity": 100, "raman_active": true, "kinetic_energy": "N 76%, Si 19%", "motion": "bends SiN₄ groups"}, {"frequency_cm-1": 657, "symmetry": "B (∥ c)", "relative_intensity": 0, "raman_active": true, "kinetic_energy": "N 95%", "motion": "bends SiN₄ groups"}, {"frequency_cm-1": 782, "symmetry": "E (⊥ c)", "relative_intensity": 93, "raman_active": true, "kinetic_energy": "N 74%, Si 26%", "motion": "stretches Si–N antisymmetrically"}, {"frequency_cm-1": 787, "symmetry": "B (∥ c)", "relative_intensity": 65, "raman_active": true, "kinetic_energy": "N 74%, Si 26%", "motion": "stretches Si–N antisymmetrically"}, {"frequency_cm-1": 798, "symmetry": "A", "relative_intensity": null, "raman_active": true, "kinetic_energy": "N 100%", "motion": "stretches Si–N symmetrically"}]}, "structure": {"cell": {"a": 4.589, "c": 8.936}, "sites": [["Zn", "2a", 0, 0, 0], ["Zn", "2c", 0, 0.5, 0.25], ["Sn", "2b", 0, 0, 0.5], ["Si", "2d", 0, 0.5, 0.75], ["N", "8g", 0.2197, 0.2762, 0.8626]], "relaxed_in": "r²SCAN", "starting_structure": "a calculated one from the Open Quantum Materials Database"}, "ground_state": {"method": "r²SCAN", "program": "dft", "energy_above_hull_meV_per_atom": 26, "magnetic_order": "none"}, "notes_on_the_results": {"notes": ["The second strongest line, at 782 cm⁻¹, is 93% as strong as the strongest, so a small error could make them change places.", "The Born charges, as means over directions and each element's atoms, are 2.01 for Zn, 3.44 for Sn, 3.09 for Si and −2.64 for N. A line's dipole needn't follow from the mean Born charges, since their principal values run from −3.24 to −2.26 for N."]}, "run_times": {"this_property": ["r²SCAN DFPT Γ-point phonons, permittivity and Born charges with their ground state (8 atoms, 144 k-points, further k-points of its own for the field's response): 20 s on 16 vCPUs (AMD EPYC)."]}}